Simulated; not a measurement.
{"formula": "SrCuSF", "space_group": "P4/nmm", "property": "point defect", "of": {"defect": "O on F's site"}, "method": {"name": "r²SCAN supercell at one k-point, searched from several starting structures in PBEsol, relaxed in VASP, given its energies by single points in our DFT code, corrected for its size, and set against HSE06's band edges", "program": "VASP 6.6.1 for the supercells' structures, with our DFT code for their energies, our DFT code for the band edges and the permittivity, and pydefect 0.10.1 for the correction", "known_error": "Twenty-four acceptors' levels were 0.26 eV from measured ones on average, and mostly too deep; formation energies were 0.5 eV off for Schottky and Frenkel pairs, nearly all in halides, and a like calculation of neutral oxygen vacancies was 0.8 eV off. All those tests but the oxygen vacancies' had VASP's energies for the supercells, and not our DFT code's. The cells weren't relaxed again in our DFT code, which would usually change the energies only slightly."}, "notes": ["Charges from +1 to −1 were calculated, in a supercell of 64 atoms whose images lie 11.1 Å apart. There, at one mean-value k-point, away from Γ, VASP relaxed seven defect structures with PBEsol, and then, with r²SCAN, the best at each charge that the defect held. A relaxation stops, often at its first step in the second functional, once it is predicted to gain under 4 meV more in the first or 8 meV in the second, and that gain is counted. One that runs out of steps may have up to 50 meV left. The size correction (after Kumagai and Oba) uses a static permittivity of 10.9 to 13.3 by axis.", "The remaining notes are on the crystal's structure and ground state.", "r²SCAN puts Cu's and Ag's filled d levels too high, so such a compound's gap is typically 0.6 to 1.1 eV too narrow, and can close."], "caution": "Some of these results are doubtful; see the notes after them.", "values": {"host_band_gap_eV": 2.87, "stable_charges": [0, -1], "transition_levels": [{"charges": "0/-1", "above_valence_band_eV": 0.14, "below_conduction_band_eV": 2.73, "kind": "shallow acceptor"}], "formation_energy_with_fermi_level_at_valence_band_top_eV": {"0": 1.4, "-1": 1.54}, "formation_energy_with_fermi_level_in_mid_gap_eV": 0.1, "growth_for_these_energies": {"favours_the_defect": "most", "chemical_potentials_from_elements_at_0_K_eV": {"O": -2.4, "F": -4.3}, "in_equilibrium_with": ["elemental Cu", "solid SrS from the Materials Project", "solid SrSO₄ from the Materials Project"]}}, "structure": {"origin_choice": 2, "cell": {"a": 3.935, "c": 8.664}, "sites": [["Sr", "2c", 0.25, 0.25, 0.3308], ["Cu", "2a", 0.75, 0.25, 0], ["S", "2c", 0.25, 0.25, 0.8396], ["F", "2b", 0.75, 0.25, 0.5]], "relaxed_in": "r²SCAN", "starting_structure": "a calculated one from the Materials Project"}, "ground_state": {"method": "r²SCAN", "program": "our DFT code", "energy_above_hull_meV_per_atom": 0, "magnetic_order": "none"}, "notes_on_the_results": {"notes": ["Aligned by the mean electrostatic potential, HSE06's valence-band top lies 0.71 eV below r²SCAN's, and its conduction-band bottom 0.10 eV above r²SCAN's, whose gap is 2.06 eV with the supercell's settings. Unless it is said below, a deep level stays put while those edges move, so its depth changes by that edge's shift.", "The formation energies and levels are from single points in our DFT code with r²SCAN, at the same k-point, on the structures that VASP relaxed: the perfect cell's and the defect's at a charge of −1. The elements' energies are our DFT code's too, as the chemical potentials are. The structures, the spins, the orbitals that decide which states count and the band masses are VASP's. So are r²SCAN's own gap and band edges above.", "The level (0/−1) is shallow: no deeper state of its hole was found by a search that began in PBEsol, and a hydrogen-like model with a calculated band mass of 1.6 free-electron masses binds it by roughly 0.14 eV.", "At a charge of −1, it has 4 Sr at 2.32 Å and 4 F at 2.87 Å, where F had 4 Sr at 2.45 Å and 4 F at 2.78 Å.", "F₂ and O₂ are taken as no richer than at 1000 K and 1 bar, and all else is at 0 K. With the Fermi level less than 1.33 eV below the conduction-band bottom its energy is below zero, so it would form until it had pushed the Fermi level back.", "Only the nearest neighbours are listed, so longer bonds may be left out. HSE06 often makes so wide a gap too narrow, by a few tenths of an eV or, in the widest, by over 2 eV, so levels may lie further from one edge or both than is given, and one just inside the true gap may be missed. The edges' error also passes into the formation energies of charged states, and of those with a shallow or localised carrier."]}, "run_times": {"this_property": ["Our DFT code, r²SCAN single point, 3 runs: from 7 s (8 atoms, 64 k-points) to 93 s (64 atoms, 1 k-point) on 4 vCPUs, summing to 3.1 min.", "Our DFT code, HSE06 single point (8 atoms, 64 k-points): 14 s on 16 vCPUs (AMD EPYC).", "Our DFT code, r²SCAN single point with band energies (8 atoms, 128 k-points, bands at 4 k-points): 9 s on 4 vCPUs (AMD EPYC).", "Our DFT code, r²SCAN DFPT Γ-point phonons, permittivity and Born charges with their ground state (8 atoms, 100 k-points, further k-points of its own for the field's response): 30 s on 16 vCPUs (AMD EPYC).", "pydefect, finite-size charge corrections, 6 runs: 2 s each on 4 vCPUs, summing to 12 s.", "Its runs, timed or not, include those on the perfect crystal, and any on an element, but not those behind its hull of competing phases."]}}